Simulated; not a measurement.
{"formula": "Ba3Fe2WO9", "space_group": "P6_3mc", "property": "surface energy and band edges", "of": {"face": "(1 0 -1 1)", "terminations": ["BaO, with Ba at 0.66 Å beneath it as cut", "Fe, with Ba2O6 at 1.18 Å beneath it as cut"]}, "method": {"name": "r²SCAN+U (U = 2.5 eV on Fe and 3 eV on W) on a slab, with HSE06 for the band edges that are marked so", "program": "dft"}, "notes": ["The cut isn't flat, but goes round some atoms.", "The cut breaks 25.3 Ba–O (2.85 to 2.92 Å) and 5.8 Fe–O (1.91 to 2.18 Å) bonds per nm², for the two new faces together.", "The slab's two sides differ, so its energy and stress are their means, and any pair of numbers is in the order of the terminations.", "With a U, the d or f electrons at a face may have several states, and no other was sought.", "The slab is bare and stoichiometric. A learned potential (PET-OMat) chose its cut and starting positions, from which r²SCAN+U relaxed it, with its middle held.", "The values leave out spin–orbit coupling.", "The remaining notes are on the crystal's structure and ground state.", "In our tests on oxides, the gap in r²SCAN with a U missed measured ones by 0.5 eV on average, and was about as often too wide as too narrow.", "r²SCAN+U can choose the wrong magnetic order, or give one to a crystal that really has none."], "caution": "Some of these results are doubtful; see the notes after them.", "values": {"mean_surface_energy_J_per_m2": null, "ionisation_energy_eV": null, "electron_affinity_eV": null}, "structure": {"cell": {"a": 5.778, "c": 14.167}, "sites": [["Ba", "2a", 0, 0, 0], ["Ba", "2b", "1/3", "2/3", 0.147], ["Ba", "2b", "1/3", "2/3", 0.8361], ["Fe", "2a", 0, 0, 0.2389], ["Fe", "2b", "1/3", "2/3", 0.6036], ["W", "2b", "1/3", "2/3", 0.4048], ["O", "6c", 0.1652, 0.8348, 0.6677], ["O", "6c", 0.1724, 0.8276, 0.3333], ["O", "6c", 0.484, 0.516, 0.4922]], "relaxed_in": "r²SCAN+U (U = 2.5 eV on Fe and 3 eV on W)", "starting_structure": "a calculated one from the Materials Project", "slab": {"atoms": 150, "thickness_A": 23.6, "surface_cell": {"a": 5.78, "b": 15.3, "gamma": 79.1}}}, "ground_state": {"method": "r²SCAN+U", "program": "dft", "energy_above_hull_meV_per_atom": 0, "magnetic_order": "antiferromagnetic"}, "notes_on_the_results": {"notes": ["The slab, or the cell that it's set against, may not have kept the crystal's state of spins and orbitals, since the slab has under a quarter of that cell's gap. So its figures are unreliable, and none is given as a value."], "on_the_method": {"known_error": "None applies, since it gives no value."}}, "run_times": {"this_property": ["The learned potential PET-OMat, first guess at the structure, which DFT may not use (30 atoms): 8 s on 4 vCPUs (Intel Xeon).", "The learned potential PET-OMat, screening and relaxations of candidate slabs, 5 runs: from 1.7 min (at most 96 atoms, 1 face) to 11 min (at most 200 atoms, 9 faces) on 16 vCPUs, summing to 21 min.", "r²SCAN+U relaxation in a fixed cell (90 atoms, 6 k-points, spin-polarised, cell with vacuum, 7 steps): 10 s on one H100 GPU.", "r²SCAN+U relaxation in a fixed cell (90 atoms, 9 k-points, spin-polarised, cell with vacuum, 9 steps): 8.3 min on 16 vCPUs (AMD EPYC).", "r²SCAN+U single point, 2 runs (90 atoms, spin-polarised, cell with vacuum): 2.2 min (8 k-points) and 3.2 min (10 k-points) on 16 vCPUs (Intel Xeon).", "r²SCAN+U single point, 3 runs (30 atoms, spin-polarised): from 1.9 min (40 k-points) to 4.2 min (80 k-points) on 4 vCPUs (Intel Xeon 6975P-C), summing to 8.4 min.", "r²SCAN+U relaxation in a fixed cell, 4 runs (spin-polarised, cell with vacuum): from 2.6 min (90 atoms, 3 k-points, 7 steps) to 17 min (150 atoms, 8 k-points, 8 steps) on 16 vCPUs, summing to 31 min.", "r²SCAN+U single point, 21 runs (spin-polarised): from 37 s (60 atoms, 16 k-points) to 19 min (150 atoms, 8 k-points, cell with vacuum) on 16 vCPUs, summing to 1.8 h.", "r²SCAN+U single point (30 atoms, 32 k-points, spin-polarised): 32 s on 4 vCPUs (Intel Xeon).", "r²SCAN+U single point, 5 runs (spin-polarised, cell with vacuum): from 18 min to 39 min (both of those: 150 atoms, 40 k-points) on 32 vCPUs, summing to 2.3 h.", "r²SCAN+U single point with band energies, 3 runs (bands at 18 k-points, spin-polarised, cell with vacuum): from 7.4 min (120 atoms, 8 k-points) to 15 min (150 atoms, 10 k-points) on 16 vCPUs (AMD EPYC), summing to 35 min.", "r²SCAN+U single point with band energies (30 atoms, 32 k-points, bands at 1 k-point, spin-polarised): 33 s on 4 vCPUs (Intel Xeon).", "HSE06 single point, 4 runs (spin-polarised): from 82 s (30 atoms, 32 k-points) to 22 min (90 atoms, 9 k-points, cell with vacuum) on 16 vCPUs (AMD EPYC), summing to 37 min.", "Together these used 140 vCPU-hours and 10 s of an H100.", "These runs were for 7 cuts of its faces together."]}}